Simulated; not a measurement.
{"formula": "CoAuO2", "space_group": "R-3m", "property": "electronic permittivity and Born charges", "method": {"name": "HSE06 perturbation theory, with the ions held, on the structure from r²SCAN+U (U = 2.3 eV on Co)", "program": "dft", "known_error": "In our tests of HSE06 on 19 crystals without moments, the electronic permittivity was typically 2% from the measured one, and at worst 35% too low."}, "notes": ["The indices and the reflectance, at normal incidence, hold well below the gap and above the vibrations, and the polarisability is by Clausius and Mossotti's relation. A single permittivity is a mean over directions, and the single index and the reflectance follow from the mean electronic permittivity. The principal indices are listed lowest first, and the birefringence is their spread.", "Tensors have x along a and y in the plane of a and b, and a Born tensor is that of the atom at its site's listed position, with a row for each direction of the field.", "The structure's stability wasn't tested in HSE06.", "The values leave out spin–orbit coupling.", "The remaining notes are on the crystal's structure and ground state.", "In a compound of low-spin Fe, Co or Ni without moments, the gap in r²SCAN+U can be too wide as well as too narrow.", "With spin–orbit coupling a gap in r²SCAN+U is usually too narrow, so it needn't be nearer the real one than the gap without."], "caution": "Some of these results are doubtful; see the notes after them.", "structure": {"cell": {"a": 2.891, "c": 18.217}, "sites": [["Co", "3a", 0, 0, 0], ["Au", "3b", 0, 0, 0.5], ["O", "6c", 0, 0, 0.3855]], "relaxed_in": "r²SCAN+U (U = 2.3 eV on Co)", "starting_structure": "a calculated one from the Materials Project"}, "values": {"electronic_permittivity": 10.1, "refractive_index": 3.17, "principal_refractive_indices": [2.763, 3.358, 3.358], "birefringence": 0.594, "reflectance_below_the_gap": 0.271, "electronic_polarisability_Å3_per_formula_unit": 7.88, "electronic_permittivity_tensor": [[11.3, 0, 0], [0, 11.3, 0], [0, 0, 7.63]], "born_charges_e": [{"site": "Co", "mean": 2.5, "tensor": [[3.26, 0, 0], [0, 3.26, 0], [0, 0, 0.98]]}, {"site": "Au", "mean": 1.22, "tensor": [[0.77, 0, 0], [0, 0.77, 0], [0, 0, 2.12]]}, {"site": "O", "mean": -1.86, "tensor": [[-2.01, 0, 0], [0, -2.01, 0], [0, 0, -1.55]]}]}, "ground_state": {"method": "r²SCAN+U", "program": "dft", "energy_above_hull_meV_per_atom": 0, "magnetic_order": "none"}, "notes_on_the_results": {"notes": ["Where the gap without exact exchange is narrow or closed, as it is here, HSE06's electronic permittivity can be far off."]}, "run_times": {"this_property": ["HSE06 single point (4 atoms, 100 k-points): 6 s on 16 vCPUs (AMD EPYC).", "HSE06 DFPT permittivity and Born charges with their ground state (4 atoms, 100 k-points, further k-points of its own for the field's response): 47 s on 16 vCPUs (AMD EPYC).", "Together these used 14 vCPU-minutes."]}}